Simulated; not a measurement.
{"material": "amorphous Hf₂Si₂O₅N₂", "defect": "Se in place of O", "method": "These results are calculated by density functional theory, in the hybrid HSE06 unless a key names another functional. The film is modelled by 6 periodic cells, with no surface, which were chosen from 12 for a low energy, a wide gap and few dangling bonds. First the learned potential PET-MAD-S 1.6 quenched them from the melt at about 70 K/ps, with springs to keep hot anions from pairing. r²SCAN then aged each by keeping whichever of over 100 local disturbances lowered it, and r²SCAN+rVV10 relaxed it to zero stress. Plain r²SCAN then relaxed its atoms once more. Each site is a random O atom of a cell. The film only relaxes about the defect, and isn't melted or annealed with it, so an impurity that was there during growth may be bonded otherwise. Our plane-wave PAW DFT code relaxed each charge at fixed volume and spin, first in r²SCAN (500 eV) from distorted starts and from the neighbouring charges' structures, and then in HSE06 (450 eV) from the best of those, at Γ. Spin–orbit coupling and zero-point motion are left out. Charged cells have Kumagai and Oba's correction, and vertical levels that of Gake et al., both in our own code, with the film's dielectric constants from perturbation theory in r²SCAN, at Γ in one to three of its cells.", "known_error": "In our tests, mostly on vacancies, H and main-group guests in oxides and nitrides, a site's thermodynamic level in HSE06 moved by 0.05 eV in VASP at the same structures (root mean square), by 0.2 in a cell four times as large, and by 0.2 with 60% more starts, which moved a mean of six sites by 0.1. Most hardly moved, and a few by 1 eV or more. Those starts moved HSE06's vertical levels by 0.4 eV, and formation energies in both HSE06 and r²SCAN by 0.2, apart from two sites in Si₃N₄. Where we compared them, HSE06's gaps of such cells lay from about 1.5 eV under measured ones (SiO₂ and AlN) to about 1 over (Nb₂O₅), so whether a level near an edge is in a real film's gap isn't settled.", "check_against_measurements": "We found no measured level of an identified defect in an amorphous nitride. In HSE06, eleven vertical levels in amorphous oxides were 0.9 eV from measured absorption, photoemission and detrapping energies (root mean square), which misses our bar of 0.6, though an absorption also has the attraction that these leave out. The error in a change was 1.2 eV, against 2.1 for predicting none. HSE06's thermodynamic levels in two silicate glasses failed against redox potentials in melts: under 80% of pairs were in order, and changes were worse than predicting none. A melt compensates each charge and these cells don't, and the errors follow the defect's charge, by about 1 eV for each unit.", "definitions": "A level is the Fermi level at which two relaxed charges are equal in energy, whatever barrier lies between them. A vertical level keeps the atoms of its first charge, and has no attraction between electron and hole. Each method's edges are its own highest filled and lowest empty levels of the same cell with nothing added. They can be tail states, and they and the film's own traps can lie on the miscoordinated atoms that a fast quench leaves. U is the level at which a charge gains an electron less that at which it loses one. It is given only at sites where every carrier is on or beside the defect, so its mean needn't be the difference of the mean levels. A carrier counts as spread if under about half of it lies in a sphere of 15 atoms' volume. So small a cell can't hold a shallow, hydrogen-like state. A state with no unpaired electron is spin-restricted. Each method has its own state of each charge, which is the lowest that it found, except that one with a spread carrier has to be 0.7 eV lower to count, and one with a carrier trapped elsewhere 0.5 eV. Charges that weren't tried can be lower, as the film itself can trap further carriers. A bond is any contact within 0.45 Å of the covalent radii's sum that no third atom bridges at over 80°. Formation energies have the Fermi level at the method's own valence edge, and exchange atoms with trigonal Se and O₂ molecules. They leave out what the glass itself gained, where undoing the defect shows a gain. An atom's spin or share is that in its Voronoi cell.", "charges_tried": ["+2", "+1", "0", "−1"], "site": "2 of 6", "place_angstrom": [8.71, 8.35, 9.28], "bonds_of_the_O_that_was_there_in_r2scan": "Si at 1.62, Si at 1.63 Å", "the_host_cells_atoms_by_number_of_bonds_in_r2scan": {"Hf": {"5": 5, "6": 8, "7": 7}, "N": {"3": 13, "4": 7}, "O": {"2": 19, "3": 27, "4": 4}, "Si": {"4": 20}}, "structure_before_relaxing_made_from_the_r2scan_host": {"lattice_angstrom": [[11.455, 0.449, -0.121], [0.453, 11.034, -0.232], [-0.119, -0.224, 11.105]], "positions_angstrom": {"Hf1": [3.42, 9.98, 8.93], "Hf2": [8.61, 2.33, 2.65], "Hf3": [7.91, 3.06, 6.14], "Hf4": [0.25, 1.92, 4.17], "Hf5": [-0.2, 7.0, 1.95], "Hf6": [10.84, 3.93, 0.81], "Hf7": [9.55, 0.52, 7.88], "Hf8": [0.76, 9.98, 2.59], "Hf9": [3.11, 8.39, 0.63], "Hf10": [9.37, 10.28, 3.95], "Hf11": [5.69, 11.09, 10.83], "Hf12": [2.98, 0.39, 5.94], "Hf13": [1.41, 6.32, 4.52], "Hf14": [5.5, 1.24, 3.21], "Hf15": [6.29, 0.53, 7.94], "Hf16": [3.27, 5.1, 10.76], "Hf17": [2.29, 0.94, 0.86], "Hf18": [9.76, 4.88, 4.41], "Hf19": [0.36, 7.86, 10.0], "Hf20": [6.05, 4.34, 3.21], "N21": [8.46, 10.96, 8.68], "N22": [3.08, 7.4, 5.21], "N23": [2.16, 9.98, 4.39], "N24": [2.19, 0.65, 9.81], "N25": [6.29, 5.25, 1.44], "N26": [8.78, 5.88, 8.66], "N27": [7.44, 10.06, -0.13], "N28": [10.71, 1.06, 9.57], "N29": [4.09, 0.1, 4.29], "N30": [2.78, 10.25, 1.85], "N31": [2.93, 9.82, 6.92], "N32": [2.13, 4.4, 4.07], "N33": [8.01, 3.86, 4.06], "N34": [10.63, 3.36, 5.56], "N35": [4.58, 7.02, 0.16], "N36": [9.26, 3.08, 7.87], "N37": [-0.98, 0.41, 3.71], "N38": [7.49, 3.8, 10.07], "N39": [7.73, 6.61, -0.03], "N40": [6.3, 3.1, 7.65], "O41": [0.54, 2.04, 8.01], "O42": [11.2, 4.92, 7.79], "O43": [0.82, 2.33, 11.0], "O44": [6.53, 8.11, 1.75], "O45": [3.91, 3.89, 6.26], "O46": [6.66, 2.59, 2.12], "O47": [4.42, 1.39, 6.95], "O48": [11.1, 9.52, 8.19], "O49": [9.49, 1.88, 0.83], "O50": [5.96, 2.63, 5.14], "O51": [1.79, 2.24, 2.57], "O52": [4.78, 4.09, 9.86], "O53": [4.21, 9.72, 10.9], "O54": [8.69, 5.34, 6.08], "O55": [2.98, 4.32, 1.33], "O56": [10.85, 6.48, 3.82], "O57": [11.58, 5.56, 1.39], "O58": [7.63, 0.85, 3.7], "O59": [8.05, 1.13, 6.52], "O60": [10.55, 3.53, 2.95], "O61": [0.82, 8.05, 5.99], "O62": [8.17, 8.98, 4.8], "O63": [10.08, 4.25, 10.18], "O64": [1.64, 4.99, 6.46], "O65": [6.53, 10.06, 6.5], "O66": [4.14, 8.42, 3.0], "O67": [2.09, 8.86, 9.95], "O68": [10.26, 7.17, 10.86], "O69": [8.84, 4.33, 1.4], "O70": [5.84, 1.65, 9.82], "O71": [10.96, 9.1, 3.27], "O72": [1.96, 2.2, 5.59], "O73": [1.64, 7.04, 2.75], "O74": [5.02, 5.92, 3.86], "O75": [0.81, 6.73, 8.41], "O76": [0.7, 11.24, 0.86], "O77": [10.0, 7.54, 6.67], "O78": [10.16, 10.33, -0.39], "O79": [4.31, 3.11, 3.25], "O80": [2.22, 4.58, 9.08], "O81": [7.4, 7.52, 6.89], "O82": [6.23, 10.66, 1.88], "O83": [4.2, 1.37, 1.28], "O84": [5.68, 8.14, 5.05], "O85": [5.38, 10.52, 8.83], "O86": [10.32, 10.22, 5.98], "O87": [8.74, 9.53, 2.18], "O88": [1.95, 6.81, -0.15], "O89": [0.68, 8.61, 1.0], "Si90": [4.51, 7.39, 4.28], "Si91": [2.3, 8.82, 5.71], "Si92": [6.16, 6.86, 0.78], "Si93": [6.97, 8.68, 5.82], "Si94": [10.39, 0.79, 0.0], "Si95": [8.6, 9.83, 9.92], "Si96": [8.82, 6.91, 10.03], "Si97": [7.32, 9.5, 1.47], "Si98": [8.88, 4.2, 9.13], "Si99": [0.72, 1.46, 9.56], "Si100": [10.81, 3.46, 7.26], "Si101": [5.08, 2.83, 6.51], "Si102": [8.71, 6.62, 7.13], "Si103": [3.57, 9.97, 3.29], "Si104": [2.44, 3.81, 5.62], "Si105": [7.65, 4.93, 0.45], "Si106": [1.17, 5.21, 8.08], "Si107": [10.91, 8.87, 6.72], "Si108": [6.04, 3.24, 9.4], "Si109": [2.82, 3.57, 2.73], "Se110": [8.71, 8.35, 9.28]}}, "gap_in_hse06_ev": 4.17, "gap_in_r2scan_ev": 3.25, "levels": [{"charges": "+2/+1", "above_valence_edge_in_hse06_ev": 1.77, "below_conduction_edge_in_hse06_ev": 2.41, "above_valence_edge_in_r2scan_ev": 0.98}, {"charges": "+1/0", "above_valence_edge_in_hse06_ev": 1.66, "below_conduction_edge_in_hse06_ev": 2.52, "above_valence_edge_in_r2scan_ev": 1.03}, {"charges": "0/−1", "above_valence_edge_in_hse06_ev": 3.41, "below_conduction_edge_in_hse06_ev": 0.76, "above_valence_edge_in_r2scan_ev": 2.76, "notes_on_hse06": ["Here a carrier lies mainly on the film's atoms beyond the defect's first neighbours at charge −1, in a trap that the film has anyway or that the defect made."]}, {"charges": "+2/0", "above_valence_edge_in_hse06_ev": 1.71, "below_conduction_edge_in_hse06_ev": 2.46, "above_valence_edge_in_r2scan_ev": 1.01}], "vertical_levels": [{"from_charge": "+2", "to_charge": "+1", "above_valence_edge_in_hse06_ev": 3.9, "below_conduction_edge_in_hse06_ev": 0.27}, {"from_charge": "+1", "to_charge": "+2", "above_valence_edge_in_hse06_ev": -0.51, "below_conduction_edge_in_hse06_ev": 4.69, "notes_on_hse06": ["Here it lies within the valence band."]}, {"from_charge": "+1", "to_charge": "0", "above_valence_edge_in_hse06_ev": 2.73, "below_conduction_edge_in_hse06_ev": 1.44}, {"from_charge": "0", "to_charge": "+1", "above_valence_edge_in_hse06_ev": 0.72, "below_conduction_edge_in_hse06_ev": 3.45}], "u_by_charge_in_hse06_ev": {"+1": -0.11}, "states_in_hse06": [{"charge": "+2", "unpaired_electrons": 0, "carriers": "on or beside the defect", "lowest_of_the_charges_tried_at_fermi_levels": "below 1.71 eV", "formation_energy_in_r2scan_ev": 2.12, "correction_included_in_hse06_ev": 0.93, "bonds_of_the_added_Se": "N at 1.95, Si at 2.44, Hf at 3.16 Å", "new_bonds_between_anions": ["N35–Se110 at 1.95 Å"], "unpaired_electrons_tried_in_either_method": [0, 2], "starts": {"HSE06": 1, "r²SCAN": 24}, "largest_force_ev_per_angstrom": 0.022, "relaxed_positions_of_atoms_that_moved_over_0.15_angstrom": {"Hf1": [3.24, 9.98, 8.99], "Hf2": [8.65, 2.57, 2.69], "Hf4": [0.26, 2.31, 4.15], "Hf5": [-0.69, 7.37, 2.25], "Hf6": [10.58, 4.37, 0.64], "Hf7": [9.73, 0.35, 7.98], "Hf8": [0.7, 10.23, 2.66], "Hf9": [2.6, 8.03, 1.08], "Hf10": [9.49, 10.79, 4.37], "Hf11": [5.84, 10.87, 10.78], "Hf14": [5.63, 1.08, 3.01], "Hf16": [3.17, 4.88, 10.67], "Hf17": [2.42, 0.72, 0.85], "Hf18": [9.67, 5.15, 4.48], "Hf20": [5.99, 4.26, 3.42], "N21": [8.53, 10.66, 8.6], "N24": [1.94, 0.69, 9.86], "N25": [6.01, 5.18, 1.59], "N26": [8.02, 6.38, 8.6], "N27": [7.47, 9.18, -0.58], "N28": [10.55, 1.08, 9.69], "N29": [4.15, 0.02, 4.11], "N30": [2.69, 10.07, 1.82], "N34": [10.58, 3.7, 5.61], "N35": [4.41, 7.0, 0.14], "N36": [8.99, 3.7, 7.83], "N37": [-0.92, 0.74, 3.8], "N38": [7.29, 3.94, 10.08], "N39": [7.29, 6.6, 0.07], "N40": [6.29, 2.78, 7.74], "O41": [0.12, 2.04, 8.02], "O42": [11.23, 5.09, 7.91], "O43": [0.47, 2.74, 10.77], "O44": [6.28, 8.14, 1.85], "O48": [11.47, 9.65, 8.15], "O49": [9.67, 2.34, 0.91], "O51": [1.88, 2.09, 2.56], "O52": [4.63, 3.73, 9.94], "O53": [4.09, 10.07, 10.88], "O54": [8.52, 5.85, 5.96], "O56": [10.89, 6.73, 3.98], "O57": [11.04, 6.15, 1.24], "O59": [8.7, 1.23, 6.33], "O60": [10.56, 3.92, 2.93], "O62": [8.17, 9.28, 4.42], "O63": [9.7, 4.92, 10.15], "O65": [6.67, 10.53, 6.09], "O66": [4.05, 8.29, 2.99], "O67": [2.06, 8.84, 10.21], "O68": [9.89, 8.47, 9.88], "O69": [8.61, 4.49, 1.45], "O70": [6.04, 1.48, 9.99], "O71": [10.79, 9.54, 3.38], "O74": [5.1, 5.93, 4.04], "O75": [1.05, 6.83, 8.27], "O77": [10.05, 7.62, 6.98], "O78": [9.57, 10.92, 0.09], "O81": [7.49, 8.19, 6.79], "O82": [6.91, 10.57, 1.5], "O83": [4.46, 1.19, 1.3], "O84": [5.7, 8.34, 4.97], "O86": [10.39, 10.1, 6.08], "O87": [8.93, 8.51, 1.72], "O88": [1.8, 6.6, -0.17], "O89": [0.46, 8.6, 1.05], "Si92": [5.89, 6.78, 1.05], "Si93": [7.02, 9.07, 5.51], "Si94": [10.28, 1.04, 0.18], "Si95": [8.88, 9.7, 9.99], "Si96": [7.15, 7.28, 9.78], "Si97": [7.51, 9.02, 1.24], "Si98": [8.51, 4.72, 9.12], "Si99": [0.5, 1.59, 9.62], "Si100": [10.63, 3.73, 7.33], "Si102": [8.54, 7.0, 7.08], "Si105": [7.36, 4.94, 0.52], "Si107": [11.09, 8.81, 6.8], "Si108": [6.0, 3.06, 9.47], "Se110": [4.74, 7.23, 9.4]}}, {"charge": "+1", "unpaired_electrons": 1, "carriers": "on or beside the defect", "formation_energy_in_r2scan_ev": 3.1, "correction_included_in_hse06_ev": 0.3, "bonds_of_the_added_Se": "Si at 2.33, Hf at 3.09 Å", "atoms_with_most_spin": [{"atom": "Se110", "spin": 0.73}, {"atom": "N35", "spin": 0.19, "from_the_added_atom_angstrom": 2.8, "bonds": "Si at 1.69, Hf at 2.08, Hf at 2.12 Å"}], "unpaired_electrons_tried_in_either_method": [1], "starts": {"HSE06": 1, "r²SCAN": 26}, "largest_force_ev_per_angstrom": 0.031, "relaxed_positions_of_atoms_that_moved_over_0.15_angstrom": {"Hf1": [3.27, 9.92, 8.97], "Hf2": [8.65, 2.56, 2.69], "Hf4": [0.26, 2.27, 4.15], "Hf5": [-0.71, 7.36, 2.24], "Hf6": [10.59, 4.36, 0.63], "Hf7": [9.73, 0.35, 7.97], "Hf8": [0.7, 10.19, 2.63], "Hf9": [2.61, 7.98, 1.05], "Hf10": [9.48, 10.78, 4.36], "Hf11": [5.86, 10.85, 10.76], "Hf14": [5.63, 1.05, 2.97], "Hf16": [3.17, 4.9, 10.72], "Hf17": [2.43, 0.68, 0.84], "Hf18": [9.7, 5.12, 4.47], "Hf20": [5.99, 4.25, 3.43], "N21": [8.52, 10.67, 8.59], "N24": [1.94, 0.64, 9.86], "N25": [6.07, 5.16, 1.62], "N26": [8.06, 6.36, 8.59], "N27": [7.45, 9.18, -0.6], "N28": [10.54, 1.05, 9.7], "N29": [4.15, 0.01, 4.1], "N30": [2.69, 10.05, 1.8], "N34": [10.59, 3.67, 5.61], "N35": [4.23, 6.85, 0.39], "N36": [9.03, 3.69, 7.85], "N37": [-0.93, 0.71, 3.79], "N38": [7.33, 3.94, 10.09], "N39": [7.14, 6.61, -0.02], "N40": [6.29, 2.81, 7.77], "O41": [0.12, 1.97, 8.01], "O42": [11.29, 5.03, 7.95], "O43": [0.46, 2.72, 10.74], "O44": [6.25, 8.11, 1.82], "O48": [11.46, 9.65, 8.12], "O49": [9.67, 2.34, 0.9], "O50": [6.03, 2.71, 5.25], "O51": [1.88, 2.04, 2.6], "O52": [4.65, 3.75, 9.99], "O53": [4.11, 10.04, 10.86], "O54": [8.52, 5.78, 5.96], "O55": [2.86, 4.11, 1.3], "O56": [10.88, 6.72, 3.99], "O57": [11.05, 6.1, 1.3], "O59": [8.68, 1.25, 6.33], "O60": [10.57, 3.88, 2.93], "O62": [8.14, 9.28, 4.39], "O63": [9.73, 4.95, 10.16], "O65": [6.68, 10.51, 6.11], "O66": [4.06, 8.3, 3.03], "O67": [2.07, 8.81, 10.19], "O68": [9.88, 8.47, 9.86], "O69": [8.63, 4.52, 1.42], "O70": [6.06, 1.49, 10.0], "O71": [10.76, 9.52, 3.37], "O73": [1.59, 7.2, 2.73], "O74": [5.09, 5.92, 4.06], "O75": [1.01, 6.84, 8.23], "O77": [10.07, 7.57, 6.95], "O78": [9.55, 10.91, 0.08], "O80": [2.35, 4.61, 8.91], "O81": [7.55, 8.17, 6.77], "O82": [6.91, 10.54, 1.49], "O83": [4.46, 1.17, 1.28], "O84": [5.7, 8.32, 5.02], "O86": [10.35, 10.07, 6.08], "O87": [8.9, 8.46, 1.68], "O88": [1.69, 6.58, -0.18], "O89": [0.39, 8.61, 1.04], "Si92": [5.78, 6.74, 1.04], "Si93": [7.02, 9.06, 5.51], "Si94": [10.26, 1.02, 0.18], "Si95": [8.86, 9.7, 9.98], "Si96": [7.05, 7.28, 9.69], "Si97": [7.47, 8.97, 1.2], "Si98": [8.53, 4.72, 9.12], "Si99": [0.51, 1.54, 9.61], "Si100": [10.65, 3.7, 7.33], "Si102": [8.56, 6.96, 7.07], "Si105": [7.37, 4.98, 0.51], "Si106": [1.28, 5.28, 7.99], "Si107": [11.09, 8.79, 6.79], "Si108": [6.01, 3.08, 9.5], "Si109": [2.85, 3.39, 2.72], "Se110": [4.89, 7.3, 8.84]}}, {"charge": "0", "unpaired_electrons": 0, "lowest_of_the_charges_tried_at_fermi_levels": "above 1.71 eV and below 3.41 eV", "formation_energy_in_r2scan_ev": 4.13, "bonds_of_the_added_Se": "Si at 2.24, Hf at 2.91 Å", "unpaired_electrons_tried_in_either_method": [0], "starts": {"HSE06": 1, "r²SCAN": 19}, "largest_force_ev_per_angstrom": 0.01, "relaxed_positions_of_atoms_that_moved_over_0.15_angstrom": {"Hf1": [3.34, 9.81, 8.96], "Hf2": [8.64, 2.56, 2.67], "Hf4": [0.26, 2.23, 4.15], "Hf5": [-0.73, 7.35, 2.24], "Hf6": [10.6, 4.35, 0.61], "Hf7": [9.73, 0.32, 7.96], "Hf8": [0.69, 10.16, 2.62], "Hf9": [2.6, 7.95, 1.07], "Hf10": [9.47, 10.78, 4.36], "Hf11": [5.87, 10.85, 10.75], "Hf14": [5.63, 1.04, 2.96], "Hf16": [3.18, 4.91, 10.74], "Hf17": [2.44, 0.65, 0.81], "Hf18": [9.72, 5.1, 4.47], "Hf20": [6.0, 4.25, 3.44], "N21": [8.52, 10.66, 8.6], "N24": [1.95, 0.58, 9.86], "N25": [6.14, 5.18, 1.67], "N26": [8.04, 6.35, 8.58], "N27": [7.42, 9.19, -0.61], "N28": [10.55, 0.99, 9.69], "N29": [4.15, 0.02, 4.1], "N30": [2.69, 10.03, 1.81], "N34": [10.6, 3.65, 5.62], "N35": [4.15, 6.77, 0.59], "N36": [9.06, 3.68, 7.88], "N37": [-0.94, 0.69, 3.78], "N38": [7.37, 3.94, 10.11], "N39": [7.05, 6.61, -0.07], "N40": [6.3, 2.83, 7.79], "O41": [0.12, 1.91, 8.0], "O42": [11.35, 4.97, 7.97], "O43": [0.45, 2.67, 10.71], "O44": [6.24, 8.1, 1.83], "O48": [11.45, 9.62, 8.1], "O49": [9.67, 2.33, 0.89], "O50": [6.06, 2.77, 5.27], "O51": [1.88, 2.01, 2.62], "O52": [4.69, 3.76, 10.03], "O53": [4.13, 10.01, 10.87], "O54": [8.52, 5.7, 5.98], "O55": [2.84, 4.05, 1.27], "O56": [10.87, 6.72, 4.01], "O57": [11.08, 6.07, 1.33], "O59": [8.69, 1.26, 6.34], "O60": [10.58, 3.86, 2.93], "O62": [8.09, 9.33, 4.32], "O63": [9.76, 5.0, 10.16], "O65": [6.7, 10.5, 6.13], "O66": [4.06, 8.31, 3.06], "O67": [2.07, 8.78, 10.2], "O68": [9.88, 8.48, 9.85], "O69": [8.66, 4.55, 1.4], "O70": [6.1, 1.5, 10.02], "O71": [10.73, 9.51, 3.37], "O73": [1.55, 7.22, 2.75], "O74": [5.09, 5.92, 4.09], "O75": [1.02, 6.82, 8.23], "O77": [10.1, 7.48, 6.94], "O78": [9.53, 10.91, 0.09], "O80": [2.4, 4.61, 8.91], "O81": [7.65, 8.16, 6.67], "O82": [6.9, 10.53, 1.5], "O83": [4.46, 1.17, 1.28], "O84": [5.69, 8.32, 5.03], "O86": [10.27, 10.01, 6.08], "O87": [8.88, 8.41, 1.66], "O88": [1.67, 6.56, -0.18], "O89": [0.36, 8.6, 1.05], "Si92": [5.75, 6.73, 1.07], "Si93": [7.03, 9.06, 5.49], "Si94": [10.25, 1.0, 0.18], "Si95": [8.83, 9.68, 9.99], "Si96": [6.91, 7.28, 9.6], "Si97": [7.46, 8.95, 1.18], "Si98": [8.55, 4.74, 9.13], "Si99": [0.52, 1.48, 9.6], "Si100": [10.68, 3.66, 7.35], "Si102": [8.57, 6.91, 7.07], "Si105": [7.39, 5.02, 0.51], "Si106": [1.31, 5.27, 7.99], "Si107": [11.06, 8.75, 6.78], "Si108": [6.04, 3.09, 9.53], "Si109": [2.84, 3.37, 2.72], "Se110": [4.93, 7.4, 8.56]}}, {"charge": "−1", "unpaired_electrons": 1, "carriers": "some trapped elsewhere in the film", "lowest_of_the_charges_tried_at_fermi_levels": "above 3.41 eV", "formation_energy_in_r2scan_ev": 6.88, "correction_included_in_hse06_ev": -0.05, "bonds_of_the_added_Se": "Si at 2.24, Hf at 2.95 Å", "atoms_with_most_spin": [{"atom": "Hf4", "spin": 0.3, "from_the_added_atom_angstrom": 8.2, "bonds": "O at 2.01, N at 2.05, N at 2.21, O at 2.21, O at 2.28, N at 2.83 Å"}, {"atom": "Hf8", "spin": 0.22, "from_the_added_atom_angstrom": 7.4, "bonds": "O at 1.99, O at 2.10, N at 2.16, N at 2.20, N at 2.22, O at 2.64 Å"}, {"atom": "Hf12", "spin": 0.1, "from_the_added_atom_angstrom": 5.3, "bonds": "O at 2.05, N at 2.09, N at 2.10, O at 2.11, N at 2.23 Å"}], "other_minima": [{"uncorrected_energy_over_this_in_hse06_ev": 0.65, "unpaired_electrons": 1, "carriers": "on or beside the defect"}], "unpaired_electrons_tried_in_either_method": [1], "starts": {"HSE06": 4, "r²SCAN": 25}, "largest_force_ev_per_angstrom": 0.044, "relaxed_positions_of_atoms_that_moved_over_0.15_angstrom": {"Hf1": [3.34, 9.83, 8.97], "Hf2": [8.68, 2.51, 2.71], "Hf4": [0.32, 2.21, 4.14], "Hf5": [-0.68, 7.4, 2.23], "Hf6": [10.6, 4.36, 0.64], "Hf7": [9.76, 0.32, 7.97], "Hf8": [0.76, 10.33, 2.83], "Hf9": [2.58, 7.97, 1.05], "Hf10": [9.45, 10.8, 4.37], "Hf11": [5.87, 10.85, 10.75], "Hf12": [2.9, 0.38, 5.74], "Hf14": [5.62, 1.05, 2.96], "Hf17": [2.44, 0.65, 0.85], "Hf18": [9.76, 5.08, 4.45], "Hf20": [6.05, 4.24, 3.43], "N21": [8.53, 10.68, 8.59], "N23": [2.25, 9.83, 4.39], "N24": [1.96, 0.59, 9.88], "N25": [6.13, 5.18, 1.64], "N26": [8.05, 6.34, 8.57], "N27": [7.42, 9.19, -0.61], "N28": [10.57, 0.95, 9.73], "N29": [4.13, 0.02, 4.09], "N30": [2.7, 10.03, 1.83], "N34": [10.62, 3.64, 5.62], "N35": [4.18, 6.83, 0.57], "N36": [9.06, 3.68, 7.87], "N37": [-1.09, 0.77, 3.81], "N38": [7.37, 3.93, 10.09], "N39": [7.06, 6.61, -0.08], "N40": [6.29, 2.79, 7.77], "O41": [0.08, 1.86, 8.01], "O42": [11.39, 4.92, 7.98], "O43": [0.43, 2.67, 10.72], "O44": [6.3, 8.09, 1.84], "O47": [4.39, 1.3, 6.81], "O48": [11.47, 9.62, 8.1], "O49": [9.66, 2.31, 0.89], "O50": [6.07, 2.76, 5.25], "O51": [1.91, 2.11, 2.52], "O52": [4.7, 3.76, 10.01], "O53": [4.14, 10.01, 10.88], "O54": [8.55, 5.7, 5.96], "O55": [2.92, 4.16, 1.26], "O56": [10.89, 6.72, 4.01], "O57": [11.06, 6.1, 1.33], "O59": [8.71, 1.26, 6.35], "O60": [10.61, 3.85, 2.9], "O62": [8.14, 9.26, 4.31], "O63": [9.76, 4.99, 10.16], "O65": [6.8, 10.51, 6.1], "O66": [4.11, 8.27, 3.08], "O67": [2.08, 8.78, 10.17], "O68": [9.87, 8.47, 9.81], "O69": [8.66, 4.54, 1.4], "O70": [6.1, 1.49, 10.01], "O71": [10.78, 9.57, 3.37], "O73": [1.58, 7.22, 2.75], "O74": [5.17, 5.91, 4.11], "O75": [1.01, 6.81, 8.23], "O77": [10.12, 7.48, 6.93], "O78": [9.53, 10.88, 0.1], "O80": [2.45, 4.62, 8.87], "O81": [7.67, 8.15, 6.69], "O82": [6.9, 10.53, 1.49], "O83": [4.47, 1.18, 1.26], "O84": [5.71, 8.34, 5.05], "O86": [10.31, 10.02, 6.08], "O87": [8.92, 8.46, 1.64], "O88": [1.71, 6.54, -0.21], "O89": [0.38, 8.52, 0.94], "Si90": [4.59, 7.38, 4.42], "Si92": [5.76, 6.75, 1.07], "Si93": [7.07, 9.04, 5.48], "Si94": [10.27, 0.97, 0.22], "Si95": [8.84, 9.68, 9.98], "Si96": [6.92, 7.27, 9.59], "Si97": [7.48, 8.96, 1.18], "Si98": [8.57, 4.73, 9.13], "Si99": [0.51, 1.46, 9.63], "Si100": [10.68, 3.64, 7.34], "Si102": [8.59, 6.9, 7.06], "Si103": [3.59, 9.82, 3.25], "Si105": [7.39, 5.01, 0.49], "Si106": [1.32, 5.26, 7.99], "Si107": [11.09, 8.74, 6.78], "Si108": [6.05, 3.07, 9.51], "Si109": [2.88, 3.44, 2.68], "Se110": [4.95, 7.39, 8.56]}}]}